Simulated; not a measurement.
{"fragment": "Ru(tmm)(CO)3", "formula": "RuC7H6O3", "covered_by": "Ru*, 36 in the cell, or 22.3 a nm²", "abbreviations": {"tmm": "trimethylenemethane, C4H6"}, "face": "RuAl(100)", "about": "Part of a network of reactions for the thermal atomic layer deposition of RuAl on itself. The slab was cut from the crystal at rev-vdW-DF2's lattice (a = 2.993 Å), and is 8.8 Å thick, with its lowest 57% of atoms held and Al outermost. In rev-vdW-DF2 it had the lowest surface energy of 8 endings of 5 low-index faces that aren't polar, each in its smallest cell, at chemical potentials midway between those of the film's equilibria with its two neighbouring solids. In rev-vdW-DF2's tests of this slab with Cl, CO and an adatom, a finer k-mesh than the energies' moved an energy of adsorption by up to 0.02 eV (0.9%), a wider cell (where the site was the same) by 0.02 eV (0.9%), and more held layers by 0.02 eV (1.2%), where the percentages are of those energies' mean size.", "method": "Plane-wave PAW DFT in our DFT code. rev-vdW-DF2 made the structures and vibrations, from starts that learned potentials proposed, and r²SCAN+rVV10, optB88-vdW and RPBE are single points on those structures. optB88-vdW is close kin to rev-vdW-DF2, so their agreement shows little. RPBE has no dispersion, so it binds large fragments too weakly, to the slab and to each other. A star marks what is adsorbed. Energies are electronic, with no zero-point energy unless they say so. PET-MAD ran with D3 dispersion. The slab is Al72Ru54, with its lowest 72 atoms held, in a cell of 1.61 nm² by 30 Å, with a dipole correction. Its k-mesh is 2×2 shifted for structures and 3×3 for energies, which are extrapolated from a Gaussian smearing of 0.2 eV. Each energy had a search for lower electronic states. rev-vdW-DF2's also tested for a magnet, and the other methods have spin only where it found one. In a bond or a structure the slab's atoms are marked (s) and the layer's (l), and z is from the slab's highest atom under the layer alone. Atoms count as bonded within 1.22 times the sum of their covalent radii plus 0.1 Å, and hollows of different stacking aren't told apart. Wavenumbers are with the slab held still, so by the reduced mass the stretch of a bond to one of its atoms is too low, by up to about half where that atom is much the lighter. The layer is held still too, so the stretch of a heavy atom's bond to one of its light atoms can be several times too low. The layer serves as the surface. Its atoms stay near their places in the lowest arrangement found in which all touch the slab, and none of the slab's moves by over about 1.8 Å. Each energy is taken against that layer alone. Whatever the equation names is added to the whole layer. Whether such a layer would form, or last at a process's temperature, isn't tested here.", "the_layer_alone_in_rev-vdW-DF2": {"copies_by_their_bonds": {"Ru to 4 Al and 1 Ru": 18, "Ru to 1 Al": 10, "no bond to the slab": 8}, "contacts_of_bonding_length_between_copies": {"Ru–Ru": 124}}, "known_errors": ["Against 9 binding energies of H, O and small molecules on Ru, Rh and Ir, derived from measurements, the mean absolute error was 0.33 eV (29% of the mean size) in rev-vdW-DF2, 0.49 (43%) in r²SCAN+rVV10, 0.33 (29%) in optB88-vdW and 0.29 (25%) in RPBE. In rev-vdW-DF2, all of them were too strong. RPBE's error is mostly that of NH₃ and two alkanes, which it binds too weakly or not at all. In rev-vdW-DF2, 7 differences between them of over 0.2 eV (0.61 on average) were 25% off, and 100% had the right sign. So rev-vdW-DF2 missed our pass mark (0.2 eV and 25%, with differences under 50% off and 85% right in sign). Trends between faces are barely tested. No measured case had a halogen, a precursor or a large ligand, or was on Mo or a compound.", "In all 26 whole reactions that were checked against tabulated enthalpies (of metal halides, carbonyls and RuO₄), all four methods put the way from the gaseous precursor to the film too far uphill, by a mean 1.6 to 1.9 eV a molecule (47% to 57% of the mean size). Their spread doesn't show this error, and how it's shared among the steps is unknown.", "That check is of clean faces. Among spectators only two values were checked, water's binding among O on Ru and CO's barrier to burning among O on Rh (with 0.44 of a layer, against the measured 0.5), and the mean absolute error was 0.18 eV (20% of the mean size) in rev-vdW-DF2, 0.33 (37%) in r²SCAN+rVV10, 0.18 (21%) in optB88-vdW and 0.27 (30%) in RPBE. These are too few for a pass.", "A lower arrangement may exist. A fragment that is no step's reactant has seldom had such a start.", "Of 161 random states and tops on covered faces, a search twice as long from another seed found one lower by over 0.1 eV for 29 (18%), by 1.12 eV at most, and only a higher one for 25. It found one for 1 of the 2 that had none.", "In 14 random cases with no spin in the narrower cells, VASP's r²SCAN+rVV10 gave the saddles' heights over their two ends within 0.008 eV of this program's on average (1.0% of their mean size), and 0.04 eV at worst."], "search": "The learned potential PET-MAD relaxed 112 starts, and then 96 changes to the lowest. The starts brought the free molecule down onto the layer, and as that could bond its centre to the surface, 24 more were docked. Another learned potential relaxed the lowest again, with more starts. DFT relaxed 4 of the proposed structures.", "reaction": "Ru(tmm)(CO)3(g) → Ru(tmm)(CO)3*", "its_energy_eV": {"covered": {"rev-vdW-DF2": -5.45, "r²SCAN+rVV10": -5.57, "optB88-vdW": -5.25, "RPBE": -3.01, "range": "2.56 eV, 53% of their mean size (0.32 eV without RPBE)", "signs": "agree"}, "clean": {"rev-vdW-DF2": -1.53, "r²SCAN+rVV10": -1.53, "optB88-vdW": -1.71, "RPBE": -0.26}}, "rise_from_the_clean_face_eV": {"rev-vdW-DF2": -3.91, "r²SCAN+rVV10": -4.04, "optB88-vdW": -3.55, "RPBE": -2.75, "range": "1.29 eV, 36% of their mean size (0.49 eV without RPBE)", "signs": "agree"}, "in_rev-vdW-DF2": {"bonded": "Ru to 3 Ru; C to 2 Ru (×2); H to 1 Ru (×2); C to 1 Ru (×2); O to 1 Ru", "bonded_on_the_clean_face": "Ru to 1 Al; C to 1 Al; O to 1 Al (×2)", "bonds_to_the_slab_Å": {"Ru1–Ru(l)": [2.66, 2.76, 2.77], "C2–Ru(l)": [2.18, 2.33], "H4–Ru(l)": [1.9], "C6–Ru(l)": [2.13, 2.43], "H7–Ru(l)": [1.95], "C14–Ru(l)": [2.04], "C16–Ru(l)": [2.08], "O17–Ru(l)": [2.25]}, "own_bonds_Å": {"C2–H4": 1.17, "C2–C5": 1.47, "C5–C6": 1.46, "C6–H7": 1.16, "Ru1–C9": 2.2, "C5–C9": 1.45, "Ru1–C12": 1.87, "C12–O13": 1.16, "Ru1–C14": 2.08, "C14–O15": 1.18, "Ru1–C16": 2.02, "C16–O17": 1.22}, "bader_charge_e": -1.03, "bader_charges_e": {"Ru1": 0.54, "C2": -0.24, "C5": -0.04, "C6": -0.23, "C9": -0.12, "C12": 0.94, "O13": -1.11, "C14": 0.71, "O15": -1.09, "C16": 0.58, "O17": -1.11}, "work_function_eV": {"the_layer_alone": 5.03, "with_it": 4.97}, "moment_of_the_cell_μB": {"the_layer_alone": 4.89, "with_it": 0.58}, "wavenumbers_cm-1": "49 52 66 86 104 115 138 154 168 203 206 253 310 326 364 384 396 399 412 422 466 469 482 488 514 536 600 646 738 758 832 943 955 996 1008 1081 1167 1223 1273 1366 1401 1439 1518 1785 1976 2223 2327 2998 3009 3020 3073", "structure_Å": "Ru1 0.00 0.00 4.74; C2 -2.13 2.73 4.99; H3 -1.47 3.31 5.65; H4 -3.16 3.29 4.97; C5 -2.36 1.34 5.40; C6 -3.58 0.66 5.01; H7 -4.49 1.37 5.05; H8 -3.86 -0.22 5.61; C9 -1.40 0.70 6.28; H10 -0.86 1.39 6.94; H11 -1.77 -0.18 6.81; C12 1.35 -0.30 5.99; O13 2.20 -0.47 6.76; C14 -0.54 -1.98 5.06; O15 -0.81 -2.73 5.93; C16 0.59 1.92 4.51; O17 1.29 2.84 4.92; Ru(l) 1.53 -0.17 2.57; Ru(l) -0.43 -2.12 3.03; Ru(l) -1.04 2.08 3.22; Ru(l) -3.08 3.74 3.12; Ru(l) -2.77 -0.11 3.19; Ru(l) -4.86 1.56 3.15; Ru(l) 0.97 4.12 3.10"}, "notes": ["Ru(tmm)(CO)3* is bound differently on the clean face (Ru to 1 Al; C to 1 Al; O to 1 Al (×2)), so the two faces' values are of unlike states."], "doubts": ["Some of these results are doubtful; see the notes after them."], "notes_on_the_results": {"doubts": ["In rev-vdW-DF2 3 of 4 starts of Ru(tmm)(CO)3* didn't stay as they were. The lowest of those became Ru(CO)2* + tmm* + CO*, 0.94 eV below the given state, which may be short-lived.", "On PET-MAD 20 of 112 starts of Ru(tmm)(CO)3* broke up, so it may split as it lands. Its state is only the lowest that stayed whole.", "The layer alone has a moment in r²SCAN+rVV10 and RPBE that differs from rev-vdW-DF2's by over 2 μB, so that energy may include the slab's own magnetism."]}, "run_times": ["a search for a fragment's layers with the learned potential PET-MAD (164 atoms): 3,886 s on 16 vCPUs (AMD EPYC).", "anneals by molecular dynamics, and relaxations with a learned potential, and not DFT (162 atoms): 92 s on one shared H100.", "relaxations with a learned potential, and not DFT, 2 runs (162 to 179 atoms): 1 to 48 s each on one shared H100.", "rev-vdW-DF2 relaxation of a slab in our DFT code, 7 runs (162 to 179 atoms): 983 to 8,313 s each on 16 vCPUs (AMD EPYC, Intel Xeon).", "rev-vdW-DF2 single point on a slab in our DFT code, with a search for lower electronic states, 3 runs (162 to 179 atoms): 1,925 to 6,547 s each on 32 vCPUs (Intel Xeon).", "a search for a fragment's poses with the learned potential PET-MAD (179 atoms): 3,177 s on 16 vCPUs (AMD EPYC).", "r²SCAN+rVV10 single point on a slab in our DFT code, with a search for lower electronic states, 2 runs (162 to 179 atoms): 793 to 2,443 s each on 32 vCPUs (AMD EPYC).", "optB88-vdW single point on a slab in our DFT code, with a search for lower electronic states, 2 runs (162 to 179 atoms): 394 to 887 s each on 32 vCPUs (AMD EPYC, Intel Xeon).", "RPBE single point on a slab in our DFT code, with a search for lower electronic states, 2 runs (162 to 179 atoms): 288 to 716 s each on 32 vCPUs (AMD EPYC).", "rev-vdW-DF2 single point on a slab in our DFT code, with a search for lower electronic states (162 atoms): 804 s on 16 vCPUs (Intel Xeon).", "rev-vdW-DF2 force constants of an adsorbate by finite differences in our DFT code, 3 runs (179 atoms): 3,589 to 4,808 s each on 16 vCPUs (AMD EPYC, Intel Xeon)."]}